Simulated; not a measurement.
{"formula": "YZrP2", "space_group": "P4/mmm", "property": "relaxed structure and formation energy", "method": {"name": "r²SCAN", "program": "dft", "known_error": "On compounds other than oxides and halides in our tests, it missed measured formation enthalpies by 0.06 eV per atom and volumes by 1.6% on average. Its competing phases and elements may have used any of our builds. Put on one zero, their energies agreed within 0.13 meV per atom in nine of ten, but about one magnetic run in fifty ended in another state."}, "notes": ["A learned potential took the relaxation's first steps, and DFT finished it. No distortion of lower symmetry was looked for, except any that an order of spins or orbitals brings, so the crystal may be unstable against one.", "The hull is built from a list of measured and predicted phases of these elements, in the same method. Most of those were relaxed by a learned potential and then loosely by DFT, which in a few left the potential's cell as it was.", "In our tests the cohesive energies of 22 transition metals missed by 0.4 eV per atom on average, and a compound carries its elements' errors in proportion.", "The states at the Fermi level are averaged over about 0.1 eV.", "A label such as P1 counts that element's sites, in the structure's order.", "The formation energy is relative to hcp Y (ferromagnetic in r²SCAN, unlike the real metal; the moments lower that metal by about 40 meV per Y atom), ω-Zr (lower in r²SCAN than its usual form) and black P (measured enthalpies usually start from red P or else from white P, which lies higher).", "Our list of phases has no other structure of this formula, so none was compared."], "values": {"formation_energy_eV_per_atom": -1.647, "energy_above_hull_meV_per_atom": 67, "cohesive_energy_eV_per_atom": 5.79, "band_gap_eV": 0.0, "states_at_fermi_level_per_eV_per_atom": 0.32, "unenhanced_sommerfeld_coefficient_mJ_per_K2_per_mol_of_atoms": 0.76, "density_g_per_cm3": 4.92, "volume_Å3_per_atom": 20.44, "magnetic_order": "none", "dimensions_of_bonding": 3, "is_polar": false, "nearest_neighbours_Å": {"Y–P": 2.73, "Zr–P": 2.73}, "neighbours": {"Y": "6 P (2 at 2.73 and 4 at 2.74 Å) [YP₆ octahedron]", "Zr": "6 P (2 at 2.73 and 4 at 2.74 Å) [ZrP₆ octahedron]", "P1": "2 Y at 2.73 Å and 4 Zr at 2.74 Å", "P2": "2 Zr at 2.73 Å and 4 Y at 2.74 Å"}, "shortest_distances_of_other_pairs_Å": {"Y–Zr": 3.86, "Y–Y": 3.87, "Zr–Zr": 3.87}, "lowest_mixture_of_other_formulas": [{"formula": "YP", "space_group": "Fm-3m", "share_of_atoms": 0.5, "formation_energy_eV_per_atom": -1.872, "structure_is_from": "the Materials Project"}, {"formula": "ZrP", "space_group": "P6_3/mmc", "share_of_atoms": 0.5, "formation_energy_eV_per_atom": -1.557, "structure_is_from": "the Materials Project"}], "energy_above_that_mixture_meV_per_atom": 67}, "structure": {"cell": {"a": 3.872, "c": 5.452}, "sites": [["Y", "1a", 0, 0, 0], ["Zr", "1d", 0.5, 0.5, 0.5], ["P", "1b", 0, 0, 0.5], ["P", "1c", 0.5, 0.5, 0]], "relaxed_in": "r²SCAN", "before_relaxation": {"source": "a calculated one from the Alexandria database", "space_group": "P4/mmm", "cell": {"a": 3.87, "c": 5.464}, "sites": [["Y", "1a", 0, 0, 0], ["Zr", "1d", 0.5, 0.5, 0.5], ["P", "1b", 0, 0, 0.5], ["P", "1c", 0.5, 0.5, 0]]}}, "notes_on_the_results": {"notes": ["Through its 6 P, Y shares edges with 4 Y and 8 Zr, and corners with 6 Y (Y–P–Y 180°). Through its 6 P, Zr shares edges with 8 Y and 4 Zr, and corners with 6 Zr (Zr–P–Zr 180°).", "No lower state came from starting with parallel or opposed spins."]}, "run_times": {"relaxation_and_ground_state": ["The learned potential PET-MAD, first guess at the structure, which DFT may not use (4 atoms): 10 s on 4 vCPUs (Intel Xeon).", "r²SCAN single point, 13 runs: from 4 s (4 atoms, 392 k-points, light settings) to 19 s (8 atoms, 256 k-points, spin-polarised, light settings) on 4 vCPUs, summing to 1.7 min.", "r²SCAN relaxation (4 atoms, 490 k-points, 4 steps): 6 s on 4 vCPUs (Intel Xeon).", "r²SCAN relaxation (4 atoms, 2,592 k-points, 4 steps): 7 s on 16 vCPUs (Intel Xeon).", "r²SCAN single point with band energies (4 atoms, 490 k-points, bands at 258 k-points): 8 s on 4 vCPUs (AMD EPYC).", "Together these used 10 vCPU-minutes."]}}